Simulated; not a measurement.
{"formula": "Mg4Ta2O9", "space_group": "P-3c1", "property": "core-level binding energy in X-ray photoemission", "of": {"line": "Mg 2p3/2"}, "method": {"name": "HSE06 without the valence electrons' spin–orbit coupling, with a core electron taken out of one atom in a supercell of 90 atoms, and the valence electrons relaxed (ΔSCF)", "program": "dft", "known_error": "In our tests without moments, this calculation in HSE06 missed 25 measured lines of B to Ti by 0.45 eV on average, mostly on the low side."}, "notes": ["The hole leaves the supercell charged. The DFT code adds 0.52 eV for its periodic images, with the electrons' permittivity of 3.5 to 3.6 that it gives in r²SCAN.", "Counted from the valence band's top, an energy tells as much of that top as of the atom's charge, and a spectrum that is counted from the Fermi level would lie higher.", "The sites of Mg are numbered as the structure lists them, and a value without a site is the mean over its atoms.", "The energies are the calculation's own, with no measured line to set their scale. In the supercell, the DFT code's search for a lower state of the electrons was off. Satellites, vibrations and surfaces are left out.", "The remaining notes are on the crystal's structure and ground state.", "In a wide-gap oxide of Ti, V, Nb, Ta, Mo or W, the gap in r²SCAN is typically 0 to 15% below the measured edge of absorption, by our tests."], "structure": {"cell": {"a": 5.155, "c": 14.029}, "sites": [["Mg", "4d", "1/3", "2/3", 0.0162], ["Mg", "4d", "1/3", "2/3", 0.3094], ["Ta", "4c", 0, 0, 0.1427], ["O", "6f", 0.2885, 0, 0.25], ["O", "12g", 0.0287, 0.3467, 0.9153]], "relaxed_in": "r²SCAN", "starting_structure": "a measured one from the Crystallography Open Database"}, "values": {"binding_energy_from_the_valence_band_top_eV": 46.64, "binding_energy_from_the_valence_band_top_by_site_eV": {"Mg1": 46.69, "Mg2": 46.59}, "counted_from": "the valence band's top"}, "ground_state": {"method": "r²SCAN", "program": "dft", "energy_above_hull_meV_per_atom": 0, "magnetic_order": "none"}, "notes_on_the_results": {"notes": ["The same calculation in plain r²SCAN gives a mean of 48.75 eV. Part of that difference is the core's own, and alike in all of the element's crystals."]}, "run_times": {"this_property": ["HSE06 single point (30 atoms, 24 k-points): 41 s on 16 vCPUs (AMD EPYC).", "r²SCAN DFPT permittivity and Born charges with their ground state (30 atoms, 36 k-points, 36-point k-mesh for the field's response in a reduced basis): 82 s on 16 vCPUs (AMD EPYC).", "pydefect, image-charge correction: 2 s on 4 vCPUs (AMD EPYC).", "HSE06 ΔSCF core-level binding energy from a ground state and a spin-polarised core-hole run, 2 runs (90 atoms, 2×2×2 k-mesh): 11 to 17 min each on 32 vCPUs (AMD EPYC).", "r²SCAN single point (30 atoms, 24 k-points): 17 s on 4 vCPUs (Intel Xeon).", "r²SCAN ΔSCF core-level binding energy from a ground state and a spin-polarised core-hole run, 2 runs (90 atoms, 2×2×2 k-mesh): 39 to 67 s each on 16 vCPUs.", "Together these used 16 vCPU-hours."]}}